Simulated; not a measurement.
{"reaction": "Ti(nPr)(OMe)3 → Ti(OMe)3 + nPr", "what": "Loss of nPr from trimethoxo(propyl)titanium as a radical, in the gas", "ligands": {"nPr": "propyl", "OMe": "methoxo"}, "about": "Each species is calculated as one uncharged molecule in vacuum, in its lowest form found, whatever its form in a real solid, liquid or vapour. Molecules are chosen to fill series, and some have never been made.", "series": ["Loss of nPr from M(nPr)(OMe)3 as a radical, in the gas", "Loss of X from Ti(OMe)3X as a radical, in the gas", "Loss of nPr from Ti(nPr)Z3 as a radical, in the gas"], "method": {"program": "The DFT code, in Gaussian basis sets, with all electrons and scalar relativity (X2C).", "structures": "Shapes, conformers and spins were searched with the learned potential OrbMol-v2. The lowest few of each spin were then relaxed in PBE0-D3(BJ), which also gave the harmonic vibrations. That used x2c-TZVPPall on C and H, and the energies' basis on other atoms.", "energies": "Single points on those structures, each with a search for lower electronic states, in x2c-TZVPPall (quadruple zeta from K on) with added diffuse functions, and with no counterpoise correction. Open shells are unrestricted, and so is a singlet where that lowers it. Each species has the spin that is lowest in ωB97M-V, which is the main method. ωB97M(2) is a double hybrid. Its second-order term can fail badly for a partly filled d shell, above all in the first row.", "CCSD(T)": "On restricted Hartree–Fock orbitals, in x2c-TZVPPall, plus MP2's change on going to x2c-QZVPPall with added diffuse functions. Hf to Hg instead have cc-pwCVTZ-PP and cc-pwCVQZ-PP, with core potentials. The valence is correlated, with any shells just under it, and the rest is frozen. It isn't extrapolated to a complete basis.", "thermal_terms": "An ideal gas at 1 bar, of rigid rotors with PBE0-D3(BJ)'s unscaled harmonic vibrations. The entropy of modes under about 100 cm⁻¹ is damped by Grimme's formula. Only one conformer counts, so entropies and free energies of floppy molecules are rough. All the methods share these terms, and the spin–orbit shift.", "charges_and_bond_orders": "Intrinsic charges and spin populations come from the DFT code's own form of intrinsic atomic orbitals, and bond orders are Wiberg–Mayer indices in similar orbitals.", "spin_orbit_coupling": "Only degenerate radicals' first-order lowering is counted, from their PBE0 orbitals, or for a free atom from the DFT code's built-in PBE atom."}, "check_against_measurements": "On 30 measured transition metals' bond enthalpies (nearly all to F, Cl or methyl, and none of them to Zr or Hf), ωB97M-V is off by a mean of 18 kJ/mol (4.8%), and passes the marks that were set beforehand. Its changes between like molecules are 23% off, and 47 of the 49 clear ones have the right sign. The other methods' mean errors are PBE0-D3(BJ) 3.7%, r²SCAN-D4 6.2%, ωB97M(2) 5.3%, CCSD(T) 3.8% on 25. CCSD(T)'s leaves out 1 case with a free Cu atom or opposed spins, withheld by a rule made after this check showed that such values can be far off.", "check_of_the_search": "Of 139 random reactions that were searched again, with 2.5 times the effort and other random starts, 0 of 263 species and 2 of 32 saddles came out over 4 kJ/mol lower. The largest fall in a barrier was 41 kJ/mol (13%). The reaction enthalpies moved by a mean of 0.1 kJ/mol (0.04%). That leaves out 1 whose repeat hadn't ended.", "products_less_reactants": {"enthalpy_at_298_K_kJ_per_mol": {"ωB97M-V": 214.5, "PBE0-D3(BJ)": 214.8, "r²SCAN-D4": 223.1, "ωB97M(2)": 227.9, "CCSD(T)": 233.0}, "agreement": "The 5 values agree on its sign. They span 18 kJ/mol, or 9% of ωB97M-V's.", "its_parts_kJ_per_mol": {"ωB97M-V electronic energy": 225.0, "spin–orbit shift": 0.0, "PBE0-D3(BJ) zero-point energy": -13.0, "heating to 298 K": 2.6}, "PBE0-D3(BJ)_entropy_at_298_K_J_per_mol_K": 198, "ωB97M-V_Gibbs_energy_at_1_bar_kJ_per_mol": {"298 K": 155, "500 K": 113, "700 K": 70}, "D3(BJ)_dispersion's_part_of_PBE0's_value_kJ_per_mol": 15.0}, "the_broken_bond_in_PBE0-D3(BJ)": {"ligand": "nPr", "distances_Å": {"Ti–C": 2.081}, "bond_order": 0.85, "relaxed_force_constant_N_per_m": 191, "ligand's_intrinsic_charge_e": -0.34, "ligand's_Bader_charge_e": -0.44, "electronic_energy_to_part_the_unrelaxed_fragments_kJ_per_mol": 280, "their_relaxation_afterwards_kJ_per_mol": {"the rest": -23, "the ligand": -31}}, "ceilings_on_the_rate": {"method": "A rough ceiling, as no path was searched: the equilibrium constant, times the rate at which the two products would rejoin if every collision of hard spheres 5 Å across did so, and at most kT/h. A barrier to rejoining, a change of spin or the need to line up makes the real rate lower, perhaps by powers of ten. It's the forward rate alone, in the high-pressure limit, so a small molecule at a reactor's pressure can be far slower, and a surface far faster. The rates aren't checked against measurements, and an error of 10 kJ/mol changes one 8-fold at 300 °C. The methods share their entropies, whose error can be tenfold too, and isn't in the spread.", "200 °C": {"log10_of_the_rate_per_s": {"ωB97M-V": -3.3, "PBE0-D3(BJ)": -3.3, "r²SCAN-D4": -4.2, "ωB97M(2)": -4.7, "CCSD(T)": -5.3}, "spread_across_methods_in_powers_of_ten": 2.0, "in_ωB97M-V": {"set_by": "the products' parting", "ΔH_kJ_per_mol": 214, "log10_of_the_prefactor_of_exp(−ΔH/RT)_per_s": 20.3}}, "300 °C": {"log10_of_the_rate_per_s": {"ωB97M-V": 0.9, "PBE0-D3(BJ)": 0.9, "r²SCAN-D4": 0.1, "ωB97M(2)": -0.3, "CCSD(T)": -0.8}, "spread_across_methods_in_powers_of_ten": 1.7, "in_ωB97M-V": {"set_by": "the products' parting", "ΔH_kJ_per_mol": 213, "log10_of_the_prefactor_of_exp(−ΔH/RT)_per_s": 20.3}}, "400 °C": {"log10_of_the_rate_per_s": {"ωB97M-V": 3.8, "PBE0-D3(BJ)": 3.8, "r²SCAN-D4": 3.2, "ωB97M(2)": 2.8, "CCSD(T)": 2.4}, "spread_across_methods_in_powers_of_ten": 1.4, "in_ωB97M-V": {"set_by": "the products' parting", "ΔH_kJ_per_mol": 211, "log10_of_the_prefactor_of_exp(−ΔH/RT)_per_s": 20.2}}}, "species": [{"species": "Ti(nPr)(OMe)3", "name": "trimethoxo(propyl)titanium", "formula": "C6H16O3Ti", "spin": "singlet", "starts_relaxed": {"by the learned potential": 40, "by DFT, until clearly higher": 3}, "in_PBE0-D3(BJ)": {"bonds_to_the_centre": [{"ligand": "nPr", "count": 1, "distances_Å": {"Ti–C": 2.081}, "bond_order": 0.85, "relaxed_force_constant_N_per_m": 191, "ligand's_intrinsic_charge_e": -0.34}, {"ligand": "OMe", "count": 3, "distances_Å": {"Ti–O": 1.782}, "bond_order": 1.0, "relaxed_force_constant_N_per_m": 369, "ligand's_intrinsic_charge_e": -0.36}], "angles_degrees": {"C–Ti–O": [105], "O–Ti–O": [114]}, "centre's_charge_e": {"intrinsic": 1.44, "Bader": 2.19}, "dipole_moment_D": 1.79, "highest_filled_level_eV": -6.71, "orbital_gap_eV": 6.23, "zero_point_energy_kJ_per_mol": 570.6, "entropy_at_298_K_J_per_mol_K": 557, "strongest_harmonic_infrared_bands_[cm⁻¹,km/mol]": [[651, 142], [660, 143], [1205, 1226], [1241, 197], [3009, 328]], "atoms_Å": "Ti 0.000 0.000 0.000; C 4.083 1.736 -0.163; C 2.886 0.900 0.272; C 1.638 1.154 -0.560; H 3.859 2.803 -0.088; H 4.345 1.527 -1.203; H 4.964 1.533 0.453; H 3.153 -0.161 0.221; H 2.672 1.105 1.326; H 1.823 0.943 -1.622; H 1.326 2.203 -0.492; C -2.540 1.054 -1.418; O -1.312 0.488 -1.102; H -3.012 1.497 -0.534; H -3.215 0.296 -1.828; H -2.411 1.839 -2.169; C 0.521 -2.936 -0.825; O 0.538 -1.684 -0.225; H -0.197 -2.971 -1.651; H 0.247 -3.705 -0.095; H 1.513 -3.177 -1.219; C -0.297 0.189 3.071; O -0.293 0.431 1.704; H -1.305 0.315 3.478; H 0.368 0.893 3.580; H 0.042 -0.828 3.295"}}, {"species": "Ti(OMe)3", "name": "trimethoxotitanium", "formula": "C3H9O3Ti", "spin": "doublet", "⟨S²⟩_in_ωB97M-V": 0.752, "starts_relaxed": {"by the learned potential": 32, "by DFT, until clearly higher": 1}, "in_PBE0-D3(BJ)": {"bonds_to_the_centre": [{"ligand": "OMe", "count": 3, "distances_Å": {"Ti–O": 1.791}, "bond_order": 0.95, "relaxed_force_constant_N_per_m": 405, "ligand's_intrinsic_charge_e": -0.42}], "angles_degrees": {"O–Ti–O": [120]}, "centre's_charge_e": {"intrinsic": 1.25, "Bader": 1.92}, "centre's_intrinsic_spin_population": 1.07, "dipole_moment_D": 0.03, "highest_filled_level_eV": -5.28, "orbital_gap_eV": 4.35, "zero_point_energy_kJ_per_mol": 325.9, "entropy_at_298_K_J_per_mol_K": 468, "strongest_harmonic_infrared_bands_[cm⁻¹,km/mol]": [[206, 29], [620, 308], [1226, 1595], [3004, 346], [3072, 224]], "atoms_Å": "Ti 0.000 0.000 0.000; C -2.949 -1.004 0.613; O -1.660 -0.564 0.366; H -2.949 -1.786 1.380; H -3.402 -1.415 -0.295; H -3.578 -0.181 0.968; C 1.342 -0.716 -2.787; O 0.753 -0.405 -1.573; H 0.824 -1.552 -3.268; H 2.392 -0.996 -2.649; H 1.306 0.144 -3.464; C 1.593 1.722 2.140; O 0.903 0.973 1.202; H 1.479 2.792 1.937; H 2.661 1.483 2.119; H 1.217 1.525 3.150"}}, {"species": "nPr", "name": "propyl radical", "formula": "C3H7", "smiles": "[CH2]CC", "spin": "doublet", "⟨S²⟩_in_ωB97M-V": 0.753}], "run_times": ["search over shapes, conformers and spins, with the learned potential OrbMol-v2, 3 runs (10 to 26 atoms): 22 to 279 s each on 4 vCPUs (AMD EPYC).", "PBE0-D3(BJ) relaxations and vibrations, in the DFT code (26 atoms): 442 s on 16 vCPUs (AMD EPYC).", "single points in four functionals, with PBE0's charges and bond orders, in the DFT code (26 atoms): 127 s on 16 vCPUs (AMD EPYC).", "PBE0-D3(BJ) relaxations and vibrations, in the DFT code (16 atoms): 177 s on 8 vCPUs (AMD EPYC).", "single points in four functionals, with PBE0's charges and bond orders, in the DFT code (16 atoms): 165 s on 8 vCPUs (AMD EPYC).", "PBE0-D3(BJ) relaxations and vibrations, in the DFT code (10 atoms): 15 s on 4 vCPUs (AMD EPYC).", "single points in four functionals, with PBE0's charges and bond orders, in the DFT code (10 atoms): 35 s on 4 vCPUs (AMD EPYC).", "CCSD(T) in a triple-zeta basis, and MP2 in a quadruple-zeta one, in the DFT code (26 atoms): 32 s on one H200.", "CCSD(T) in a triple-zeta basis, and MP2 in a quadruple-zeta one, in the DFT code, in which at least one calculation stopped for want of memory (16 atoms): 215 s on 16 vCPUs (AMD EPYC).", "CCSD(T) in a triple-zeta basis, and MP2 in a quadruple-zeta one, in the DFT code (16 atoms): 926 s on 32 vCPUs (AMD EPYC).", "CCSD(T) in a triple-zeta basis, and MP2 in a quadruple-zeta one, in the DFT code (10 atoms): 22 s on 8 vCPUs (AMD EPYC).", "PBE0-D3(BJ) single points of the two unrelaxed fragments, in the DFT code (16 atoms): 13 s on 8 vCPUs (AMD EPYC)."]}